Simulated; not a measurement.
{"material": "amorphous Ga₀.₆La₀.₄O₁.₅ on 4H-SiC", "family": "amorphous insulators on GaN and silicon carbide", "design": {"channel": "4H-SiC", "host": "Ga", "guest": "La", "share": 0.4, "nitrogen": 0}, "what": "one periodic stack of amorphous Ga₀.₆La₀.₄O₁.₅ and 4H-SiC(0001), with two interfaces", "formula": "Ga24La16C120H24O72Si120", "method": "Quenched from the melt with the learned potential PET-MAD, and partly relaxed in r²SCAN with the channel's inner planes held. The barriers use this stack's line-up, HSE06 edges for the channel, and dielectric-dependent PBE0 edges for the vibrating glass. The channel is two mirrored halves, whose backs are capped with hydrogen and face each other across a gap.", "check_against_measurements": {"summary": "Barriers for holes were compared with 18 photoemission values from three groups, mostly of simple oxides on GaN. A change of insulator within one group's values was 0.63 eV off, against 1.03 eV for predicting no change, but among the metal oxides alone it was hardly better than predicting no change. Barriers for electrons failed the same check (1.6 eV off, no better than no change), and oxynitrides, the interface's own dipole and the other properties are unchecked.", "properties": {"barrier for holes": {"bar": "missed, with an error in a change of 0.63 eV, where 0.5 was allowed and predicting no change gives 1.03", "least_change_taken_as_resolved": "0.65 eV"}}, "failed": {"barrier for electrons": "an error in a change of 1.63 eV, against a bar of 0.50 and 1.60 for predicting no change"}}, "known_limit": "Against 12 measured cases on GaN and SiC, ten of this method's conduction edges were within about 0.8 eV, as often high as low. MgO's was about 3 eV too low, and that of an oxide of Al and Ti 1.5 eV too high. So a change in the barrier for electrons between insulators was no better than predicting none.", "caveats": ["By our own rule, a cell is partly crystallised if its cations' strongest Bragg peak is over half a perfect crystal's. Glassy ones have 0.15 to 0.4 of it, and some lie between.", "The hybrid's gaps of these glasses can miss those of real films by about 2 eV either way. Silica's is 9.9 eV against a measured 8.9 (Afanas'ev and Stesmans, 2000), and MgO's barriers on GaN are 2.3 eV for holes and 0.1 for electrons, against a measured 1.2 and 2.8 (Supardan and colleagues, 2019)."], "quench_ps": 13.8, "partly_crystallised": false, "strongest_bragg_peak_of_the_cations": 0.246, "barriers_ev": {"electrons": -0.181, "holes": 2.239}, "r2scan_gap_at_one_k_point_ev": 2.196, "largest_force_left_ev_angstrom": 0.062, "structure_from_learned_potential": {"lattice_angstrom": [[9.228, 5.328, 0.0], [-9.228, 5.328, 0.0], [0.0, 0.0, 45.648]], "sites_fractional": [["Si", 0.9959, 0.5003, 0.6006], ["Si", 0.1666, 0.8373, 0.6015], ["Si", 0.9987, 0.0082, 0.5999], ["Si", 0.1691, 0.3391, 0.6005], ["Si", 0.3341, 0.6688, 0.5998], ["Si", 0.3291, 0.1666, 0.5999], ["Si", 0.5014, 0.5031, 0.5992], ["Si", 0.6664, 0.8432, 0.6023], ["Si", 0.4958, 0.0027, 0.6005], ["Si", 0.6607, 0.334, 0.5997], ["Si", 0.8357, 0.6772, 0.5989], ["Si", 0.833, 0.1689, 0.6009], ["C", 0.164, 0.6671, 0.5878], ["C", 0.3303, 0.0017, 0.5861], ["C", 0.1665, 0.1727, 0.5864], ["C", 0.3344, 0.5026, 0.5862], ["C", 0.4984, 0.8364, 0.5867], ["C", 0.4977, 0.3344, 0.5861], ["C", 0.6663, 0.6735, 0.5873], ["C", 0.8312, 0.0043, 0.5862], ["C", 0.6666, 0.1703, 0.5874], ["C", 0.8306, 0.5028, 0.5872], ["C", 0.0023, 0.8407, 0.5864], ["C", 0.0002, 0.3363, 0.5874], ["Si", 0.1661, 0.6669, 0.5456], ["Si", 0.3324, 0.9998, 0.5452], ["Si", 0.1666, 0.1677, 0.5451], ["Si", 0.3334, 0.5002, 0.5449], ["Si", 0.4999, 0.8339, 0.5455], ["Si", 0.4995, 0.3331, 0.5448], ["Si", 0.6666, 0.6685, 0.5455], ["Si", 0.8325, 0.0005, 0.5453], ["Si", 0.6666, 0.167, 0.5455], ["Si", 0.8329, 0.5003, 0.5452], ["Si", 0.0008, 0.835, 0.5452], ["Si", 0.0001, 0.3336, 0.5454], ["C", 0.1667, 0.5, 0.5315], ["C", 0.3333, 0.8333, 0.5315], ["C", 0.1667, 1.0, 0.5315], ["C", 0.3333, 0.3333, 0.5315], ["C", 0.5, 0.6667, 0.5315], ["C", 0.5, 0.1667, 0.5315], ["C", 0.6667, 0.5, 0.5315], ["C", 0.8333, 0.8333, 0.5315], ["C", 0.6667, 1.0, 0.5315], ["C", 0.8333, 0.3333, 0.5315], ["C", 0.0, 0.6667, 0.5315], ["C", 0.0, 0.1667, 0.5315], ["Si", 0.1667, 0.5, 0.49], ["Si", 0.3333, 0.8333, 0.49], ["Si", 0.1667, 1.0, 0.49], ["Si", 0.3333, 0.3333, 0.49], ["Si", 0.5, 0.6667, 0.49], ["Si", 0.5, 0.1667, 0.49], ["Si", 0.6667, 0.5, 0.49], ["Si", 0.8333, 0.8333, 0.49], ["Si", 0.6667, 1.0, 0.49], ["Si", 0.8333, 0.3333, 0.49], ["Si", 0.0, 0.6667, 0.49], ["Si", 0.0, 0.1667, 0.49], ["C", 0.1667, 0.6667, 0.4762], ["C", 0.3333, 0.0, 0.4762], ["C", 0.1667, 0.1667, 0.4762], ["C", 0.3333, 0.5, 0.4762], ["C", 0.5, 0.8333, 0.4762], ["C", 0.5, 0.3333, 0.4762], ["C", 0.6667, 0.6667, 0.4762], ["C", 0.8333, 0.0, 0.4762], ["C", 0.6667, 0.1667, 0.4762], ["C", 0.8333, 0.5, 0.4762], ["C", 0.0, 0.8333, 0.4762], ["C", 0.0, 0.3333, 0.4762], ["Si", 0.1667, 0.6667, 0.4349], ["Si", 0.3333, 0.0, 0.4349], ["Si", 0.1667, 0.1667, 0.4349], ["Si", 0.3333, 0.5, 0.4349], ["Si", 0.5, 0.8333, 0.4349], ["Si", 0.5, 0.3333, 0.4349], ["Si", 0.6667, 0.6667, 0.4349], ["Si", 0.8333, 0.0, 0.4349], ["Si", 0.6667, 0.1667, 0.4349], ["Si", 0.8333, 0.5, 0.4349], ["Si", 0.0, 0.8333, 0.4349], ["Si", 0.0, 0.3333, 0.4349], ["C", 1.0, 0.5, 0.4212], ["C", 0.1667, 0.8333, 0.4212], ["C", 0.0, 0.0, 0.4212], ["C", 0.1667, 0.3333, 0.4212], ["C", 0.3333, 0.6667, 0.4212], ["C", 0.3333, 0.1667, 0.4212], ["C", 0.5, 0.5, 0.4212], ["C", 0.6667, 0.8333, 0.4212], ["C", 0.5, 1.0, 0.4212], ["C", 0.6667, 0.3333, 0.4212], ["C", 0.8333, 0.6667, 0.4212], ["C", 0.8333, 0.1667, 0.4212], ["Si", 1.0, 0.5, 0.3797], ["Si", 0.1667, 0.8333, 0.3797], ["Si", 0.0, 0.0, 0.3797], ["Si", 0.1667, 0.3333, 0.3797], ["Si", 0.3333, 0.6667, 0.3797], ["Si", 0.3333, 0.1667, 0.3797], ["Si", 0.5, 0.5, 0.3797], ["Si", 0.6667, 0.8333, 0.3797], ["Si", 0.5, 1.0, 0.3797], ["Si", 0.6667, 0.3333, 0.3797], ["Si", 0.8333, 0.6667, 0.3797], ["Si", 0.8333, 0.1667, 0.3797], ["C", 0.1667, 0.6667, 0.3659], ["C", 0.3333, 0.0, 0.3659], ["C", 0.1667, 0.1667, 0.3659], ["C", 0.3333, 0.5, 0.3659], ["C", 0.5, 0.8333, 0.3659], ["C", 0.5, 0.3333, 0.3659], ["C", 0.6667, 0.6667, 0.3659], ["C", 0.8333, 0.0, 0.3659], ["C", 0.6667, 0.1667, 0.3659], ["C", 0.8333, 0.5, 0.3659], ["C", 0.0, 0.8333, 0.3659], ["C", 0.0, 0.3333, 0.3659], ["H", 0.1667, 0.6667, 0.3424], ["H", 0.3333, 0.0, 0.3424], ["H", 0.1667, 0.1667, 0.3424], ["H", 0.3333, 0.5, 0.3424], ["H", 0.5, 0.8333, 0.3424], ["H", 0.5, 0.3333, 0.3424], ["H", 0.6667, 0.6667, 0.3424], ["H", 0.8333, 0.0, 0.3424], ["H", 0.6667, 0.1667, 0.3424], ["H", 0.8333, 0.5, 0.3424], ["H", 0.0, 0.8333, 0.3424], ["H", 0.0, 0.3333, 0.3424], ["Si", 0.0024, 0.5047, 0.9993], ["Si", 0.1698, 0.8375, 0.0006], ["Si", 0.001, 0.9971, 0.0001], ["Si", 0.1667, 0.3341, 0.0], ["Si", 0.3381, 0.6658, 0.9988], ["Si", 0.3368, 0.1686, 0.0004], ["Si", 0.4987, 0.4988, 0.0005], ["Si", 0.6665, 0.8318, 0.0011], ["Si", 0.504, 0.9995, 0.0001], ["Si", 0.6686, 0.3345, 0.001], ["Si", 0.8339, 0.6674, 0.001], ["Si", 0.8357, 0.1689, 0.0006], ["C", 0.171, 0.6688, 0.0126], ["C", 0.3378, 0.0028, 0.0137], ["C", 0.1676, 0.1666, 0.0134], ["C", 0.3332, 0.4994, 0.0141], ["C", 0.5007, 0.8323, 0.0141], ["C", 0.5018, 0.3345, 0.0141], ["C", 0.6663, 0.6657, 0.0139], ["C", 0.8347, 0.0002, 0.0136], ["C", 0.6684, 0.1675, 0.0141], ["C", 0.8356, 0.5017, 0.0141], ["C", 0.0008, 0.8323, 0.0145], ["C", 0.0016, 0.3366, 0.0131], ["Si", 0.1675, 0.6669, 0.0547], ["Si", 0.3343, 0.0007, 0.0552], ["Si", 0.1668, 0.1667, 0.055], ["Si", 0.3331, 0.5, 0.0552], ["Si", 0.4998, 0.833, 0.0553], ["Si", 0.5001, 0.3335, 0.0554], ["Si", 0.6664, 0.6664, 0.0554], ["Si", 0.8335, 0.0, 0.0552], ["Si", 0.6668, 0.1666, 0.0553], ["Si", 0.834, 0.5004, 0.0554], ["Si", 0.0001, 0.8331, 0.0555], ["Si", 0.0003, 0.3342, 0.055], ["C", 0.1667, 0.5, 0.0688], ["C", 0.3333, 0.8333, 0.0688], ["C", 0.1667, 1.0, 0.0688], ["C", 0.3333, 0.3333, 0.0688], ["C", 0.5, 0.6667, 0.0688], ["C", 0.5, 0.1667, 0.0688], ["C", 0.6667, 0.5, 0.0688], ["C", 0.8333, 0.8333, 0.0688], ["C", 0.6667, 1.0, 0.0688], ["C", 0.8333, 0.3333, 0.0688], ["C", 0.0, 0.6667, 0.0688], ["C", 0.0, 0.1667, 0.0688], ["Si", 0.1667, 0.5, 0.1103], ["Si", 0.3333, 0.8333, 0.1103], ["Si", 0.1667, 1.0, 0.1103], ["Si", 0.3333, 0.3333, 0.1103], ["Si", 0.5, 0.6667, 0.1103], ["Si", 0.5, 0.1667, 0.1103], ["Si", 0.6667, 0.5, 0.1103], ["Si", 0.8333, 0.8333, 0.1103], ["Si", 0.6667, 1.0, 0.1103], ["Si", 0.8333, 0.3333, 0.1103], ["Si", 0.0, 0.6667, 0.1103], ["Si", 0.0, 0.1667, 0.1103], ["C", 0.1667, 0.6667, 0.1241], ["C", 0.3333, 0.0, 0.1241], ["C", 0.1667, 0.1667, 0.1241], ["C", 0.3333, 0.5, 0.1241], ["C", 0.5, 0.8333, 0.1241], ["C", 0.5, 0.3333, 0.1241], ["C", 0.6667, 0.6667, 0.1241], ["C", 0.8333, 0.0, 0.1241], ["C", 0.6667, 0.1667, 0.1241], ["C", 0.8333, 0.5, 0.1241], ["C", 0.0, 0.8333, 0.1241], ["C", 0.0, 0.3333, 0.1241], ["Si", 0.1667, 0.6667, 0.1655], ["Si", 0.3333, 0.0, 0.1655], ["Si", 0.1667, 0.1667, 0.1655], ["Si", 0.3333, 0.5, 0.1655], ["Si", 0.5, 0.8333, 0.1655], ["Si", 0.5, 0.3333, 0.1655], ["Si", 0.6667, 0.6667, 0.1655], ["Si", 0.8333, 0.0, 0.1655], ["Si", 0.6667, 0.1667, 0.1655], ["Si", 0.8333, 0.5, 0.1655], ["Si", 0.0, 0.8333, 0.1655], ["Si", 0.0, 0.3333, 0.1655], ["C", 1.0, 0.5, 0.1791], ["C", 0.1667, 0.8333, 0.1791], ["C", 0.0, 0.0, 0.1791], ["C", 0.1667, 0.3333, 0.1791], ["C", 0.3333, 0.6667, 0.1791], ["C", 0.3333, 0.1667, 0.1791], ["C", 0.5, 0.5, 0.1791], ["C", 0.6667, 0.8333, 0.1791], ["C", 0.5, 1.0, 0.1791], ["C", 0.6667, 0.3333, 0.1791], ["C", 0.8333, 0.6667, 0.1791], ["C", 0.8333, 0.1667, 0.1791], ["Si", 1.0, 0.5, 0.2206], ["Si", 0.1667, 0.8333, 0.2206], ["Si", 0.0, 0.0, 0.2206], ["Si", 0.1667, 0.3333, 0.2206], ["Si", 0.3333, 0.6667, 0.2206], ["Si", 0.3333, 0.1667, 0.2206], ["Si", 0.5, 0.5, 0.2206], ["Si", 0.6667, 0.8333, 0.2206], ["Si", 0.5, 1.0, 0.2206], ["Si", 0.6667, 0.3333, 0.2206], ["Si", 0.8333, 0.6667, 0.2206], ["Si", 0.8333, 0.1667, 0.2206], ["C", 0.1667, 0.6667, 0.2344], ["C", 0.3333, 0.0, 0.2344], ["C", 0.1667, 0.1667, 0.2344], ["C", 0.3333, 0.5, 0.2344], ["C", 0.5, 0.8333, 0.2344], ["C", 0.5, 0.3333, 0.2344], ["C", 0.6667, 0.6667, 0.2344], ["C", 0.8333, 0.0, 0.2344], ["C", 0.6667, 0.1667, 0.2344], ["C", 0.8333, 0.5, 0.2344], ["C", 0.0, 0.8333, 0.2344], ["C", 0.0, 0.3333, 0.2344], ["H", 0.1667, 0.6667, 0.2579], ["H", 0.3333, 0.0, 0.2579], ["H", 0.1667, 0.1667, 0.2579], ["H", 0.3333, 0.5, 0.2579], ["H", 0.5, 0.8333, 0.2579], ["H", 0.5, 0.3333, 0.2579], ["H", 0.6667, 0.6667, 0.2579], ["H", 0.8333, 0.0, 0.2579], ["H", 0.6667, 0.1667, 0.2579], ["H", 0.8333, 0.5, 0.2579], ["H", 0.0, 0.8333, 0.2579], ["H", 0.0, 0.3333, 0.2579], ["O", 0.9306, 0.4982, 0.7677], ["O", 0.0534, 0.286, 0.8071], ["Ga", 0.8194, 0.2938, 0.7629], ["Ga", 0.0107, 0.3352, 0.6588], ["O", 0.3515, 0.5566, 0.8071], ["Ga", 0.4391, 0.8286, 0.7499], ["O", 0.1663, 0.3335, 0.9639], ["La", 0.1896, 0.9426, 0.7442], ["O", 0.1549, 0.814, 0.7004], ["O", 0.6642, 0.6838, 0.916], ["O", 0.1353, 0.0968, 0.7133], ["La", 0.0213, 0.894, 0.6699], ["O", 0.5739, 0.7715, 0.7496], ["O", 0.8459, 0.1778, 0.6373], ["O", 0.4195, 0.6424, 0.6912], ["O", 0.8348, 0.1663, 0.9647], ["O", 0.9978, 0.0223, 0.6349], ["O", 0.7974, 0.5572, 0.6881], ["O", 0.6764, 0.7075, 0.8518], ["Ga", 0.1153, 0.9502, 0.8099], ["O", 0.0934, 0.5171, 0.8427], ["O", 0.4832, 0.4899, 0.9645], ["O", 0.7788, 0.4396, 0.9095], ["O", 0.4554, 0.1926, 0.6927], ["O", 0.0984, 0.7958, 0.7885], ["Ga", 0.7698, 0.0108, 0.6661], ["O", 0.0216, 0.9141, 0.8452], ["Ga", 0.0319, 0.1974, 0.721], ["Ga", 0.9943, 0.309, 0.8435], ["La", 0.3014, 0.3225, 0.799], ["O", 0.3845, 0.4451, 0.9123], ["O", 0.4265, 0.7184, 0.9056], ["O", 0.8471, 0.6823, 0.6348], ["Ga", 0.3605, 0.5178, 0.6571], ["O", 0.9114, 0.1881, 0.7532], ["O", 0.2182, 0.3574, 0.7325], ["O", 0.8341, 0.2817, 0.8627], ["Ga", 0.5893, 0.3264, 0.7565], ["Ga", 0.8583, 0.7353, 0.8407], ["O", 0.1681, 0.8348, 0.6371], ["O", 0.936, 0.191, 0.6877], ["La", 0.1753, 0.6212, 0.7963], ["La", 0.5287, 0.1691, 0.924], ["O", 0.4301, 0.9755, 0.7308], ["Ga", 0.9212, 0.4749, 0.8773], ["Ga", 0.144, 0.9792, 0.9373], ["O", 0.326, 0.1688, 0.6355], ["O", 0.3368, 0.6582, 0.6359], ["Ga", 0.8304, 0.5029, 0.9466], ["La", 0.9861, 0.5787, 0.7152], ["Ga", 0.5743, 0.1254, 0.708], ["La", 0.6072, 0.481, 0.8783], ["La", 0.2419, 0.1309, 0.8714], ["La", 0.6582, 0.8803, 0.8818], ["Ga", 0.931, 0.1058, 0.7894], ["Ga", 0.4704, 0.301, 0.6579], ["Ga", 0.2634, 0.5326, 0.7155], ["O", 0.8113, 0.7249, 0.8014], ["La", 0.2953, 0.5279, 0.8675], ["O", 0.6631, 0.8268, 0.9647], ["Ga", 0.3123, 0.3176, 0.944], ["O", 0.6753, 0.3435, 0.9652], ["O", 0.1772, 0.8537, 0.9653], ["O", 0.0987, 0.2695, 0.8713], ["O", 0.6567, 0.2485, 0.7857], ["O", 0.2505, 0.6574, 0.742], ["O", 0.7073, 0.2875, 0.7295], ["O", 0.4887, 0.006, 0.6353], ["O", 0.3961, 0.3901, 0.684], ["O", 0.412, 0.8565, 0.7889], ["O", 0.5053, 0.8659, 0.8449], ["Ga", 0.8157, 0.5131, 0.6511], ["O", 0.999, 0.9805, 0.9647], ["O", 0.6515, 0.347, 0.6373], ["O", 0.1762, 0.3623, 0.6376], ["O", 0.0797, 0.511, 0.9012], ["O", 0.3496, 0.6623, 0.9628], ["O", 0.1146, 0.4841, 0.6881], ["O", 0.6611, 0.5201, 0.7576], ["O", 0.4926, 0.225, 0.8763], ["O", 0.5204, 0.9984, 0.9644], ["O", 0.759, 0.0214, 0.8076], ["O", 0.4956, 0.4914, 0.6355], ["La", 0.5295, 0.0654, 0.8239], ["O", 0.075, 0.0599, 0.7827], ["Ga", 0.485, 0.6286, 0.9355], ["La", 0.6672, 0.6851, 0.7132], ["O", 0.6692, 0.863, 0.6375], ["O", 0.651, 0.0596, 0.9116], ["O", 0.8261, 0.6605, 0.9646], ["O", 0.3427, 0.1771, 0.9641], ["O", 0.3921, 0.2391, 0.7517], ["Ga", 0.8406, 0.8143, 0.9351], ["Ga", 0.6905, 0.9983, 0.9463], ["Ga", 0.8565, 0.6415, 0.772], ["O", 0.1731, 0.1599, 0.9204], ["O", 0.2916, 0.9835, 0.9121], ["O", 0.8139, 0.8896, 0.6899], ["O", 0.8481, 0.5738, 0.8565], ["O", 0.3054, 0.0889, 0.8192], ["O", 0.9966, 0.5147, 0.963], ["Ga", 0.3276, 0.2592, 0.7144], ["O", 0.9277, 0.7482, 0.7381], ["La", 0.592, 0.7647, 0.8038], ["O", 0.377, 0.375, 0.8473], ["La", 0.996, 0.2423, 0.9198], ["La", 0.3642, 0.8463, 0.6698], ["La", 0.2216, 0.7342, 0.9266], ["O", 0.9671, 0.4781, 0.638], ["O", 0.9972, 0.8174, 0.9176], ["O", 0.6196, 0.0111, 0.6872], ["O", 0.8382, 0.983, 0.9208]]}, "structure_after_r2scan": {"lattice_angstrom": [[9.228, 5.328, 0.0], [-9.228, 5.328, 0.0], [0.0, 0.0, 45.648]], "sites_fractional": [["Si", 0.997, 0.4977, 0.6006], ["Si", 0.1685, 0.8349, 0.6011], ["Si", 0.9976, 0.0047, 0.5997], ["Si", 0.17, 0.3365, 0.6001], ["Si", 0.3346, 0.6658, 0.5997], ["Si", 0.3294, 0.1643, 0.5998], ["Si", 0.5024, 0.5007, 0.599], ["Si", 0.6666, 0.8394, 0.6017], ["Si", 0.4968, 0.0008, 0.6005], ["Si", 0.6611, 0.3313, 0.5992], ["Si", 0.8364, 0.6743, 0.5992], ["Si", 0.8336, 0.1667, 0.6007], ["C", 0.1648, 0.6646, 0.5876], ["C", 0.3316, 0.0003, 0.5859], ["C", 0.1662, 0.1695, 0.5864], ["C", 0.3351, 0.5004, 0.586], ["C", 0.4986, 0.8342, 0.5866], ["C", 0.4978, 0.332, 0.5859], ["C", 0.6675, 0.6708, 0.5871], ["C", 0.8312, 0.002, 0.5859], ["C", 0.6672, 0.1681, 0.5872], ["C", 0.8314, 0.5006, 0.5871], ["C", 0.0027, 0.8382, 0.5865], ["C", 0.001, 0.3342, 0.5872], ["Si", 0.1662, 0.6663, 0.5456], ["Si", 0.3326, 0.9997, 0.5452], ["Si", 0.1665, 0.1671, 0.5452], ["Si", 0.3336, 0.4999, 0.5449], ["Si", 0.4998, 0.8335, 0.5455], ["Si", 0.4994, 0.3326, 0.5448], ["Si", 0.6668, 0.668, 0.5454], ["Si", 0.8324, 0.0001, 0.5452], ["Si", 0.6667, 0.1665, 0.5454], ["Si", 0.833, 0.4999, 0.5452], ["Si", 0.0009, 0.8346, 0.5453], ["Si", 0.0003, 0.3333, 0.5454], ["C", 0.1667, 0.5, 0.5315], ["C", 0.3333, 0.8333, 0.5315], ["C", 0.1667, 1.0, 0.5315], ["C", 0.3333, 0.3333, 0.5315], ["C", 0.5, 0.6667, 0.5315], ["C", 0.5, 0.1667, 0.5315], ["C", 0.6667, 0.5, 0.5315], ["C", 0.8333, 0.8333, 0.5315], ["C", 0.6667, 1.0, 0.5315], ["C", 0.8333, 0.3333, 0.5315], ["C", 0.0, 0.6667, 0.5315], ["C", 0.0, 0.1667, 0.5315], ["Si", 0.1667, 0.5, 0.49], ["Si", 0.3333, 0.8333, 0.49], ["Si", 0.1667, 1.0, 0.49], ["Si", 0.3333, 0.3333, 0.49], ["Si", 0.5, 0.6667, 0.49], ["Si", 0.5, 0.1667, 0.49], ["Si", 0.6667, 0.5, 0.49], ["Si", 0.8333, 0.8333, 0.49], ["Si", 0.6667, 1.0, 0.49], ["Si", 0.8333, 0.3333, 0.49], ["Si", 0.0, 0.6667, 0.49], ["Si", 0.0, 0.1667, 0.49], ["C", 0.1667, 0.6667, 0.4762], ["C", 0.3333, 0.0, 0.4762], ["C", 0.1667, 0.1667, 0.4762], ["C", 0.3333, 0.5, 0.4762], ["C", 0.5, 0.8333, 0.4762], ["C", 0.5, 0.3333, 0.4762], ["C", 0.6667, 0.6667, 0.4762], ["C", 0.8333, 0.0, 0.4762], ["C", 0.6667, 0.1667, 0.4762], ["C", 0.8333, 0.5, 0.4762], ["C", 0.0, 0.8333, 0.4762], ["C", 0.0, 0.3333, 0.4762], ["Si", 0.1667, 0.6667, 0.4349], ["Si", 0.3333, 0.0, 0.4349], ["Si", 0.1667, 0.1667, 0.4349], ["Si", 0.3333, 0.5, 0.4349], ["Si", 0.5, 0.8333, 0.4349], ["Si", 0.5, 0.3333, 0.4349], ["Si", 0.6667, 0.6667, 0.4349], ["Si", 0.8333, 0.0, 0.4349], ["Si", 0.6667, 0.1667, 0.4349], ["Si", 0.8333, 0.5, 0.4349], ["Si", 0.0, 0.8333, 0.4349], ["Si", 0.0, 0.3333, 0.4349], ["C", 1.0, 0.5, 0.4212], ["C", 0.1667, 0.8333, 0.4212], ["C", 0.0, 0.0, 0.4212], ["C", 0.1667, 0.3333, 0.4212], ["C", 0.3333, 0.6667, 0.4212], ["C", 0.3333, 0.1667, 0.4212], ["C", 0.5, 0.5, 0.4212], ["C", 0.6667, 0.8333, 0.4212], ["C", 0.5, 1.0, 0.4212], ["C", 0.6667, 0.3333, 0.4212], ["C", 0.8333, 0.6667, 0.4212], ["C", 0.8333, 0.1667, 0.4212], ["Si", 1.0, 0.5, 0.3797], ["Si", 0.1667, 0.8333, 0.3797], ["Si", 0.0, 0.0, 0.3797], ["Si", 0.1667, 0.3333, 0.3797], ["Si", 0.3333, 0.6667, 0.3797], ["Si", 0.3333, 0.1667, 0.3797], ["Si", 0.5, 0.5, 0.3797], ["Si", 0.6667, 0.8333, 0.3797], ["Si", 0.5, 1.0, 0.3797], ["Si", 0.6667, 0.3333, 0.3797], ["Si", 0.8333, 0.6667, 0.3797], ["Si", 0.8333, 0.1667, 0.3797], ["C", 0.1667, 0.6667, 0.3659], ["C", 0.3333, 0.0, 0.3659], ["C", 0.1667, 0.1667, 0.3659], ["C", 0.3333, 0.5, 0.3659], ["C", 0.5, 0.8333, 0.3659], ["C", 0.5, 0.3333, 0.3659], ["C", 0.6667, 0.6667, 0.3659], ["C", 0.8333, 0.0, 0.3659], ["C", 0.6667, 0.1667, 0.3659], ["C", 0.8333, 0.5, 0.3659], ["C", 0.0, 0.8333, 0.3659], ["C", 0.0, 0.3333, 0.3659], ["H", 0.1667, 0.6667, 0.3424], ["H", 0.3333, 0.0, 0.3424], ["H", 0.1667, 0.1667, 0.3424], ["H", 0.3333, 0.5, 0.3424], ["H", 0.5, 0.8333, 0.3424], ["H", 0.5, 0.3333, 0.3424], ["H", 0.6667, 0.6667, 0.3424], ["H", 0.8333, 0.0, 0.3424], ["H", 0.6667, 0.1667, 0.3424], ["H", 0.8333, 0.5, 0.3424], ["H", 0.0, 0.8333, 0.3424], ["H", 0.0, 0.3333, 0.3424], ["Si", 0.0007, 0.5024, 0.9992], ["Si", 0.1676, 0.8348, 0.0004], ["Si", 0.999, 0.9945, 0.9999], ["Si", 0.165, 0.3313, 0.9999], ["Si", 0.3366, 0.6636, 0.9989], ["Si", 0.3354, 0.1659, 0.0007], ["Si", 0.4968, 0.4962, 0.0005], ["Si", 0.6658, 0.8302, 0.0012], ["Si", 0.5025, 0.9968, 0.0004], ["Si", 0.6662, 0.3315, 0.0013], ["Si", 0.8315, 0.6644, 0.001], ["Si", 0.8338, 0.1666, 0.0002], ["C", 0.1695, 0.6667, 0.0125], ["C", 0.336, 0.9999, 0.0137], ["C", 0.166, 0.1642, 0.0133], ["C", 0.3315, 0.4971, 0.014], ["C", 0.4997, 0.8299, 0.0142], ["C", 0.5001, 0.3324, 0.0143], ["C", 0.6647, 0.6636, 0.0138], ["C", 0.8338, 0.9989, 0.0136], ["C", 0.6672, 0.1654, 0.0142], ["C", 0.8338, 0.4992, 0.0141], ["C", 0.999, 0.8299, 0.0144], ["C", 0.0001, 0.3344, 0.0128], ["Si", 0.1673, 0.6665, 0.0546], ["Si", 0.334, 0.0002, 0.0551], ["Si", 0.1664, 0.1661, 0.0549], ["Si", 0.3328, 0.4996, 0.0551], ["Si", 0.4996, 0.8324, 0.0552], ["Si", 0.4998, 0.3332, 0.0554], ["Si", 0.666, 0.666, 0.0553], ["Si", 0.8334, 0.9999, 0.055], ["Si", 0.6667, 0.1663, 0.0553], ["Si", 0.8338, 0.5, 0.0553], ["Si", 0.9997, 0.8326, 0.0553], ["Si", 1.0, 0.3338, 0.0548], ["C", 0.1667, 0.5, 0.0688], ["C", 0.3333, 0.8333, 0.0688], ["C", 0.1667, 1.0, 0.0688], ["C", 0.3333, 0.3333, 0.0688], ["C", 0.5, 0.6667, 0.0688], ["C", 0.5, 0.1667, 0.0688], ["C", 0.6667, 0.5, 0.0688], ["C", 0.8333, 0.8333, 0.0688], ["C", 0.6667, 1.0, 0.0688], ["C", 0.8333, 0.3333, 0.0688], ["C", 0.0, 0.6667, 0.0688], ["C", 0.0, 0.1667, 0.0688], ["Si", 0.1667, 0.5, 0.1103], ["Si", 0.3333, 0.8333, 0.1103], ["Si", 0.1667, 1.0, 0.1103], ["Si", 0.3333, 0.3333, 0.1103], ["Si", 0.5, 0.6667, 0.1103], ["Si", 0.5, 0.1667, 0.1103], ["Si", 0.6667, 0.5, 0.1103], ["Si", 0.8333, 0.8333, 0.1103], ["Si", 0.6667, 1.0, 0.1103], ["Si", 0.8333, 0.3333, 0.1103], ["Si", 0.0, 0.6667, 0.1103], ["Si", 0.0, 0.1667, 0.1103], ["C", 0.1667, 0.6667, 0.1241], ["C", 0.3333, 0.0, 0.1241], ["C", 0.1667, 0.1667, 0.1241], ["C", 0.3333, 0.5, 0.1241], ["C", 0.5, 0.8333, 0.1241], ["C", 0.5, 0.3333, 0.1241], ["C", 0.6667, 0.6667, 0.1241], ["C", 0.8333, 0.0, 0.1241], ["C", 0.6667, 0.1667, 0.1241], ["C", 0.8333, 0.5, 0.1241], ["C", 0.0, 0.8333, 0.1241], ["C", 0.0, 0.3333, 0.1241], ["Si", 0.1667, 0.6667, 0.1655], ["Si", 0.3333, 0.0, 0.1655], ["Si", 0.1667, 0.1667, 0.1655], ["Si", 0.3333, 0.5, 0.1655], ["Si", 0.5, 0.8333, 0.1655], ["Si", 0.5, 0.3333, 0.1655], ["Si", 0.6667, 0.6667, 0.1655], ["Si", 0.8333, 0.0, 0.1655], ["Si", 0.6667, 0.1667, 0.1655], ["Si", 0.8333, 0.5, 0.1655], ["Si", 0.0, 0.8333, 0.1655], ["Si", 0.0, 0.3333, 0.1655], ["C", 1.0, 0.5, 0.1791], ["C", 0.1667, 0.8333, 0.1791], ["C", 0.0, 0.0, 0.1791], ["C", 0.1667, 0.3333, 0.1791], ["C", 0.3333, 0.6667, 0.1791], ["C", 0.3333, 0.1667, 0.1791], ["C", 0.5, 0.5, 0.1791], ["C", 0.6667, 0.8333, 0.1791], ["C", 0.5, 1.0, 0.1791], ["C", 0.6667, 0.3333, 0.1791], ["C", 0.8333, 0.6667, 0.1791], ["C", 0.8333, 0.1667, 0.1791], ["Si", 1.0, 0.5, 0.2206], ["Si", 0.1667, 0.8333, 0.2206], ["Si", 0.0, 0.0, 0.2206], ["Si", 0.1667, 0.3333, 0.2206], ["Si", 0.3333, 0.6667, 0.2206], ["Si", 0.3333, 0.1667, 0.2206], ["Si", 0.5, 0.5, 0.2206], ["Si", 0.6667, 0.8333, 0.2206], ["Si", 0.5, 1.0, 0.2206], ["Si", 0.6667, 0.3333, 0.2206], ["Si", 0.8333, 0.6667, 0.2206], ["Si", 0.8333, 0.1667, 0.2206], ["C", 0.1667, 0.6667, 0.2344], ["C", 0.3333, 0.0, 0.2344], ["C", 0.1667, 0.1667, 0.2344], ["C", 0.3333, 0.5, 0.2344], ["C", 0.5, 0.8333, 0.2344], ["C", 0.5, 0.3333, 0.2344], ["C", 0.6667, 0.6667, 0.2344], ["C", 0.8333, 0.0, 0.2344], ["C", 0.6667, 0.1667, 0.2344], ["C", 0.8333, 0.5, 0.2344], ["C", 0.0, 0.8333, 0.2344], ["C", 0.0, 0.3333, 0.2344], ["H", 0.1667, 0.6667, 0.2579], ["H", 0.3333, 0.0, 0.2579], ["H", 0.1667, 0.1667, 0.2579], ["H", 0.3333, 0.5, 0.2579], ["H", 0.5, 0.8333, 0.2579], ["H", 0.5, 0.3333, 0.2579], ["H", 0.6667, 0.6667, 0.2579], ["H", 0.8333, 0.0, 0.2579], ["H", 0.6667, 0.1667, 0.2579], ["H", 0.8333, 0.5, 0.2579], ["H", 0.0, 0.8333, 0.2579], ["H", 0.0, 0.3333, 0.2579], ["O", 0.9403, 0.481, 0.7666], ["O", 0.0483, 0.2635, 0.8068], ["Ga", 0.8295, 0.2779, 0.7617], ["Ga", 0.0116, 0.3221, 0.6585], ["O", 0.3564, 0.5387, 0.8019], ["Ga", 0.4462, 0.8114, 0.7475], ["O", 0.1639, 0.3281, 0.9637], ["La", 0.1991, 0.9269, 0.7433], ["O", 0.1608, 0.8027, 0.6993], ["O", 0.6529, 0.6773, 0.9161], ["O", 0.1464, 0.0839, 0.713], ["La", 0.0373, 0.8965, 0.669], ["O", 0.5789, 0.753, 0.7485], ["O", 0.8474, 0.1737, 0.6371], ["O", 0.4191, 0.628, 0.6904], ["O", 0.8314, 0.1629, 0.9641], ["O", 0.9913, 0.0154, 0.6349], ["O", 0.795, 0.539, 0.688], ["O", 0.6821, 0.702, 0.852], ["Ga", 0.1198, 0.9323, 0.8095], ["O", 0.1013, 0.5022, 0.8401], ["O", 0.4794, 0.4845, 0.9644], ["O", 0.7711, 0.4271, 0.9104], ["O", 0.4627, 0.1767, 0.6918], ["O", 0.0977, 0.7765, 0.7878], ["Ga", 0.7816, 0.9979, 0.665], ["O", 0.0276, 0.8961, 0.8448], ["Ga", 0.0405, 0.1821, 0.7202], ["Ga", 0.9954, 0.2969, 0.8431], ["La", 0.3008, 0.3033, 0.7984], ["O", 0.373, 0.4366, 0.9126], ["O", 0.4141, 0.7068, 0.905], ["O", 0.8501, 0.6774, 0.6351], ["Ga", 0.3633, 0.5092, 0.6563], ["O", 0.9185, 0.1703, 0.752], ["O", 0.2243, 0.3429, 0.7317], ["O", 0.8339, 0.266, 0.8627], ["Ga", 0.6026, 0.3154, 0.7553], ["Ga", 0.8604, 0.7202, 0.8414], ["O", 0.1735, 0.8321, 0.6366], ["O", 0.9482, 0.1715, 0.6862], ["La", 0.1806, 0.6036, 0.7943], ["La", 0.5184, 0.1567, 0.9259], ["O", 0.4391, 0.959, 0.7282], ["Ga", 0.9046, 0.4522, 0.8788], ["Ga", 0.1339, 0.9653, 0.9368], ["O", 0.3253, 0.1656, 0.6355], ["O", 0.3377, 0.6521, 0.6357], ["Ga", 0.8251, 0.4964, 0.9472], ["La", 0.9864, 0.5656, 0.7144], ["Ga", 0.5864, 0.1138, 0.7067], ["La", 0.6032, 0.4761, 0.8799], ["La", 0.2393, 0.1199, 0.8715], ["La", 0.6471, 0.8681, 0.8819], ["Ga", 0.9319, 0.0853, 0.7887], ["Ga", 0.4756, 0.288, 0.6581], ["Ga", 0.2644, 0.5167, 0.7147], ["O", 0.8118, 0.7017, 0.8019], ["La", 0.2949, 0.52, 0.8668], ["O", 0.6652, 0.8255, 0.9646], ["Ga", 0.3092, 0.3093, 0.9443], ["O", 0.6707, 0.3378, 0.9654], ["O", 0.1721, 0.8476, 0.965], ["O", 0.0977, 0.2546, 0.8708], ["O", 0.6649, 0.2299, 0.7839], ["O", 0.2552, 0.6452, 0.7404], ["O", 0.7196, 0.275, 0.728], ["O", 0.4912, 0.0053, 0.6353], ["O", 0.4075, 0.3806, 0.6841], ["O", 0.4131, 0.8449, 0.7857], ["O", 0.4949, 0.8304, 0.8422], ["Ga", 0.8185, 0.5071, 0.6505], ["O", 0.9936, 0.9753, 0.9643], ["O", 0.6532, 0.3423, 0.6368], ["O", 0.179, 0.3572, 0.6373], ["O", 0.0715, 0.4968, 0.9001], ["O", 0.3466, 0.6589, 0.9628], ["O", 0.1098, 0.4637, 0.6886], ["O", 0.6777, 0.5089, 0.7559], ["O", 0.4817, 0.2282, 0.8812], ["O", 0.5186, 0.9927, 0.9649], ["O", 0.7544, 0.9976, 0.8049], ["O", 0.4987, 0.4885, 0.635], ["La", 0.5261, 0.0338, 0.8186], ["O", 0.0773, 0.0408, 0.7824], ["Ga", 0.4726, 0.6187, 0.9355], ["La", 0.6721, 0.6684, 0.7118], ["O", 0.6697, 0.8548, 0.6369], ["O", 0.6353, 0.0431, 0.9112], ["O", 0.8193, 0.654, 0.9645], ["O", 0.3419, 0.1723, 0.9643], ["O", 0.4044, 0.2282, 0.7513], ["Ga", 0.8302, 0.8083, 0.936], ["Ga", 0.687, 0.9939, 0.946], ["Ga", 0.8704, 0.6326, 0.772], ["O", 0.1714, 0.1492, 0.9205], ["O", 0.2809, 0.9663, 0.9117], ["O", 0.8199, 0.8716, 0.6886], ["O", 0.8411, 0.5535, 0.8566], ["O", 0.3109, 0.07, 0.8184], ["O", 0.9942, 0.5129, 0.9628], ["Ga", 0.3379, 0.2486, 0.7143], ["O", 0.9392, 0.7382, 0.7379], ["La", 0.597, 0.7401, 0.8027], ["O", 0.3789, 0.368, 0.8459], ["La", 0.9979, 0.2327, 0.9197], ["La", 0.3732, 0.8402, 0.6694], ["La", 0.2106, 0.7195, 0.9266], ["O", 0.9692, 0.4732, 0.6378], ["O", 0.9833, 0.8073, 0.9174], ["O", 0.6316, 0.9996, 0.686], ["O", 0.8321, 0.9774, 0.9199]]}, "definitions": "The barrier for holes is the channel's valence edge less the insulator's, and that for electrons is the insulator's conduction edge less the channel's. By our own rule, the glass's valence edge passes over one filled level for every 20 anions, which in oxides usually puts it 0.2 to 0.7 eV under the highest, and with nitrogen can put it further. Its conduction edge passes over up to as many empty levels that are spread over fewer than ten atoms.", "run_times": ["r²SCAN and HSE06 on the channel's crystal (8 atoms): 8 s on 16 vCPUs (Intel Xeon).", "melt, quench and vibrations of the glass with PET-MAD, 6 runs (105 atoms): 949 to 1,960 s each on 4 vCPUs (AMD EPYC, Intel Xeon).", "r²SCAN relaxation of the glass in the DFT code, 6 runs (105 atoms): 133 to 322 s each on 16 vCPUs (AMD EPYC).", "levels of the glass in the DFT code, once with HSE06 and twice with dielectric-dependent PBE0, 6 runs (105 atoms): 443 to 688 s each on 16 vCPUs (AMD EPYC, Intel Xeon).", "melt and quench of the insulator on the channel with PET-MAD, 10 runs (280 atoms): 864 to 2,661 s each on 16 vCPUs (AMD EPYC, Intel Xeon).", "r²SCAN relaxation of the stack in the DFT code, 10 runs (376 atoms): 173 to 838 s each on 16 vCPUs (Intel Xeon)."]}